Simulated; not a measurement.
{"property": "core-level binding energies and their shifts (XPS)", "surface": "amorphous HfO₂ with 6.7 OH per nm²", "species": "Hhfac (hexafluoroacetylacetone (enol)), after a reaction on the surface. It is split into C5HF6O2 (bonded to the surface's Hf) and H (bonded to the surface's O). Within the adsorbate 1 O–H bond opened.", "series": ["Core levels of the products of the adsorption of the β-diketones on amorphous HfO₂ with 6.7 OH per nm², changing the end groups", "Core levels of the products of the adsorption of Hhfac on hydroxylated amorphous oxides, changing the oxide", "Core levels of the products of the adsorption of Hhfac on hydroxylated HfO₂, changing its form and face"], "slab": "The slab was cut from a glass that the learned potential PET-MAD-S 1.6 quenched from the melt, and that r²SCAN+rVV10 relaxed to zero stress. Its lower part is held, and carries three split water molecules. That potential placed the water, and annealed the slab, and r²SCAN+rVV10 then chose among several forms. Here its cell has 65 O, 28 Hf, 16 H, 5 C and 6 F in all, on 1.19 nm², which makes 0.84 of the added species per nm². This is one patch of 1.2 nm² of one glass, whose sites differ from each other and from other patches'.", "definition": "A binding energy is the energy that takes one electron out of that atom's core shell, with the other electrons relaxed and the nuclei held, as in the main line of an X-ray photoelectron spectrum (XPS). It counts from the clean face's vacuum level, with the substrate's own lines held where they are on the clean face, as spectra are aligned in practice. A measured spectrum counts from the sample's Fermi level, and so lies several eV lower, so it's the distances between the lines here, the substrate's included, that compare with one. A shift is this line less the other, so that a positive one is a higher binding energy. Its initial-state part is the change in the depth of the shell's Kohn–Sham level without a hole, and its final-state part is the rest, which is negative where the hole is better screened. Satellites, multiplets and vibrations are left out.", "method": "Plane-wave PAW DFT in VASP 6.6.1, in r²SCAN, HSE06 and PBEsol, all on that one structure, with a cutoff of 450 eV, real-space projectors, Gaussian smearing of 0.05 eV, the Γ point, and the Coulomb kernel cut off across the vacuum. The PAW files are O, Hf_sv_GW, H, C and F. Each energy is the difference of two self-consistent total energies, with and without the hole (ΔSCF). The hole is spherical and has no spin, and the rest of the core is frozen. The runs have no spin. The electron leaves the slab. Our own classical correction turns the thin slab, with a hole in every cell, into a thick solid with one hole. It treats the hole as a charge in a layered dielectric (after Komsa and Pasquarello, Phys. Rev. Lett. 110, 095505, 2013), whose permittivity is the slab's own answer to a field in r²SCAN. With a hole the bands' fillings are held, with few or no empty bands, so VASP's warnings of too few bands and of their order are expected. The energy is minimised until a step gains under 3 meV, or for at most 16 steps (twice, if those still gain over 30), in PBEsol from the ground state's orbitals, and then in each other functional from the last one's. That aims at the state which grows out of the ground state, though where the hole pulls an empty level down, electrons can drift into it. Charges are Bader's, from critic2, and count the hole's own. They're only a rough guide to a shift, since a hole makes its atom's basin swell, and the border between two atoms of one element moves easily. So a species' gain of Bader electrons overstates what the hole draws from the slab, most of all where its atom is bonded to the surface. A bond here is a distance within about 0.4 Å of the sum of two covalent radii.", "scale": "The calculation gives only differences, so each functional is made to match one measured line of each element, which no shift depends on: O 1s at 539.9 eV in H2O gas (as given by Ozaki et al., 2016); F 1s at 694.31 eV in HF gas (as given by Beach, 1985); C 1s at 290.84 eV in CH4 gas (as given by Wang and Chong, 2025); Hf 4f7/2 at 14.2 eV from the Fermi level in hafnium (as given by the X-Ray Data Booklet), with HSE06 made to match r²SCAN on HfCl4 gas instead. ", "known_errors": "Our lab check was on OH, water and small molecules on oxides, half of them on TiO₂. r²SCAN missed 14 measured shifts between two lines of one element in one sample by 0.30 eV on average, or 11% of their mean size (HSE06 by 0.31 eV and PBEsol by 0.29 eV), and by 1.1 at most, and had the right sign in 14 of the 14 of 0.2 eV or more. It missed 4 distances between lines of unlike elements by 0.34 eV on average, or 0.16% (HSE06 by 0.26 eV and PBEsol by 0.53 eV), and by 0.5 at most. That met our own marks. It had no case like this one, with such a species on this sort of substrate, so these values' errors may be larger. A transition metal's own line in a compound is less sure: r²SCAN missed 6 measured shifts of Ti, Cr, Fe and Co between gases by 0.45 eV on average, or 18% (HSE06 by 0.30 eV). The scale of Hf is set in a metallic crystal, and carries over to other materials less well. On such scales r²SCAN's binding energies of gases were off from measurements by -0.1 to +0.1 eV for Sn, -1.2 to -0.3 eV for Ti, -1.1 to -0.3 eV for Cr, +0.3 to +0.4 eV for Fe and +0.2 to +0.9 eV for Co (at most 0.3%), and no other element was tested. A distance between such a line and another element's has that error too, and shifts between like compounds should be surer. On the molecules by which we chose the PAW files, r²SCAN's shifts differed on average from those of all-electron PySCF, whose whole core relaxes, by 0.03 eV for O (2%; 8 molecules; 0.05 eV in the final-state part alone), 0.03 eV for F (3%; 8 molecules; 0.01 eV in the final-state part alone), 0.05 eV for C (1%; 10 molecules; 0.03 eV in the final-state part alone) and 0.04 eV for Hf (2%; 3 molecules; 0.25 eV in the final-state part alone). In tests on a few insulators and semiconductors, a line moved by 0.03 eV on average and 0.16 at most with the holes twice as far apart, at the same coverage (21 holes, in PBEsol); by 0.03 eV on average and 0.10 at most with a thicker slab (9 holes, in PBEsol); by 0.01 eV on average and 0.08 at most with a finer k-mesh (15 holes, in PBEsol); by 0.03 eV on average and 0.13 at most with a cutoff of 600 eV and exact projectors (9 holes, in r²SCAN). Between our thin slabs of one compound, the distance of the substrate's own lines from each other varies by up to about 0.4 eV (0.7 in SrTiO₃). No shift of a surface species from a free molecule was checked against measurements, and such a one also has the error of the face's vacuum level. The lines are for this coverage, and include the field of the species in the other cells. In three PBEsol tests outside metals, a quarter of the coverage moved a line by 0.14 to 0.37 eV, or 14 to 27% of the species' change to the vacuum level. A line also depends on its structure: bonds 0.02 Å shorter moved one molecule's Hf 4f by 0.22 eV.", "substrate": {"about": "Its own lines are of a hole on one atom near the clean slab's middle, which is only 6 Å under its outermost atoms, moved by their initial-state shifts to the mean of that element's atoms there.", "binding_energy_eV": {"Hf 4f7/2": {"r²SCAN": 20.53, "HSE06": 20.5, "PBEsol": 20.19}, "O 1s": {"r²SCAN": 534.35, "HSE06": 534.35, "PBEsol": 534.51}}, "standard_deviation_of_those_atoms'_levels_in_r²SCAN_eV": {"Hf": 0.2, "O": 0.3}, "electronic_permittivity_in_the_slab's_middle_in_r²SCAN": 4.4, "change_of_the_vacuum_level_from_the_clean_face's_in_r²SCAN_eV": 0.35}, "lines": [{"line": "O 1s", "atom": "O1", "which_is": "O in C5HF6O2, bonded to C, and to Hf of the surface", "atoms_like_it_with_itself": 1, "bond_lengths_ang": {"C": [1.26], "surface Hf": [2.31]}, "height_over_the_clean_face's_outermost_heavy_atom_ang": -1.0, "binding_energy_eV": {"r²SCAN": 536.42, "HSE06": 536.35, "PBEsol": 536.4}, "shifts": [{"from": "the substrate's own line", "eV": {"r²SCAN": 2.07, "HSE06": 2.0, "PBEsol": 1.89}, "initial-state_part_in_r²SCAN_eV": 1.34, "final-state_part_in_r²SCAN_eV": 0.73}, {"from": "free Hhfac's O bonded to C", "eV": {"r²SCAN": -2.49, "HSE06": -2.56, "PBEsol": -2.55}, "initial-state_part_in_r²SCAN_eV": -1.2, "final-state_part_in_r²SCAN_eV": -1.29}], "in_r²SCAN": {"bader_charge_without_and_with_the_hole_e": [-1.23, -0.74], "species'_gain_of_bader_electrons_with_the_hole": 0.14, "correction_for_the_hole's_images_already_included_eV": 2.76}}, {"line": "F 1s", "atom": "F2", "which_is": "F in C5HF6O2, bonded to C", "atoms_like_it_with_itself": 6, "bond_lengths_ang": {"C": [1.35]}, "height_over_the_clean_face's_outermost_heavy_atom_ang": 0.5, "binding_energy_eV": {"r²SCAN": 692.73, "HSE06": 692.81, "PBEsol": 692.64}, "shifts": [{"from": "free Hhfac's F bonded to C (the mean of 6 such atoms, at 694.49 eV in r²SCAN, which lie from 694.41 to 694.63)", "eV": {"r²SCAN": -1.76, "HSE06": -1.72, "PBEsol": -1.81}, "initial-state_part_in_r²SCAN_eV": -0.71, "final-state_part_in_r²SCAN_eV": -1.05}], "in_r²SCAN": {"bader_charge_without_and_with_the_hole_e": [-0.67, 0.06], "species'_gain_of_bader_electrons_with_the_hole": 0.07, "range_of_the_like_atoms'_initial-state_shifts_from_this_one_eV": [-0.13, 0.38], "correction_for_the_hole's_images_already_included_eV": 2.97}}, {"line": "C 1s", "atom": "C3", "which_is": "C in C5HF6O2, bonded to O and 2 C", "atoms_like_it_with_itself": 2, "bond_lengths_ang": {"O": [1.26], "C": [1.38, 1.54]}, "height_over_the_clean_face's_outermost_heavy_atom_ang": -0.4, "doubt": "Its energy was slow to settle, probably as electrons drifted into a level that the hole pulls down. So every functional's value may include some or all of that transfer, and a measured line may be split, or lie higher. ", "binding_energy_eV": {"r²SCAN": 292.01, "HSE06": 292.26, "PBEsol": 291.87}, "shifts": [{"from": "free Hhfac's C bonded to O and 2 C (the mean of 2 such atoms, at 294.40 eV in r²SCAN, which lie from 294.33 to 294.47)", "eV": {"r²SCAN": -2.39, "HSE06": -2.35, "PBEsol": -2.44}, "initial-state_part_in_r²SCAN_eV": -1.04, "final-state_part_in_r²SCAN_eV": -1.35}], "in_r²SCAN": {"bader_charge_without_and_with_the_hole_e": [0.75, -0.28], "species'_gain_of_bader_electrons_with_the_hole": 0.17, "correction_for_the_hole's_images_already_included_eV": 2.8}}, {"line": "O 1s", "atom": "O4", "which_is": "O in C5HF6O2, bonded to C", "atoms_like_it_with_itself": 1, "bond_lengths_ang": {"C": [1.24]}, "hydrogen_bonds": ["accepted from O, 1.69 Å from the H"], "height_over_the_clean_face's_outermost_heavy_atom_ang": -0.6, "binding_energy_eV": {"r²SCAN": 536.4, "HSE06": 536.38, "PBEsol": 536.37}, "shifts": [{"from": "the substrate's own line", "eV": {"r²SCAN": 2.05, "HSE06": 2.03, "PBEsol": 1.85}, "initial-state_part_in_r²SCAN_eV": 1.38, "final-state_part_in_r²SCAN_eV": 0.67}, {"from": "free Hhfac's O bonded to C", "eV": {"r²SCAN": -2.51, "HSE06": -2.53, "PBEsol": -2.58}, "initial-state_part_in_r²SCAN_eV": -1.16, "final-state_part_in_r²SCAN_eV": -1.35}], "in_r²SCAN": {"bader_charge_without_and_with_the_hole_e": [-1.19, -0.72], "species'_gain_of_bader_electrons_with_the_hole": 0.15, "correction_for_the_hole's_images_already_included_eV": 2.79}}, {"line": "C 1s", "atom": "C5", "which_is": "C in C5HF6O2, bonded to 3 F and C", "atoms_like_it_with_itself": 2, "bond_lengths_ang": {"F": [1.33, 1.35, 1.35], "C": [1.55]}, "height_over_the_clean_face's_outermost_heavy_atom_ang": 0.5, "binding_energy_eV": {"r²SCAN": 296.88, "HSE06": 297.2, "PBEsol": 296.63}, "shifts": [{"from": "free Hhfac's C bonded to 3 F and C (the mean of 2 such atoms, at 298.93 eV in r²SCAN, which lie from 298.76 to 299.11)", "eV": {"r²SCAN": -2.05, "HSE06": -2.0, "PBEsol": -2.09}, "initial-state_part_in_r²SCAN_eV": -0.94, "final-state_part_in_r²SCAN_eV": -1.11}], "in_r²SCAN": {"bader_charge_without_and_with_the_hole_e": [1.84, 0.91], "species'_gain_of_bader_electrons_with_the_hole": 0.1, "range_of_the_like_atoms'_initial-state_shifts_from_this_one_eV": [0.0, 0.32], "correction_for_the_hole's_images_already_included_eV": 2.95}}, {"line": "C 1s", "atom": "C6", "which_is": "C in C5HF6O2, bonded to H and 2 C", "atoms_like_it_with_itself": 1, "bond_lengths_ang": {"H": [1.08], "C": [1.38, 1.41]}, "height_over_the_clean_face's_outermost_heavy_atom_ang": 0.1, "binding_energy_eV": {"r²SCAN": 289.36, "HSE06": 289.39, "PBEsol": 289.33}, "shifts": [{"from": "free Hhfac's C bonded to H and 2 C", "eV": {"r²SCAN": -2.43, "HSE06": -2.44, "PBEsol": -2.48}, "initial-state_part_in_r²SCAN_eV": -1.17, "final-state_part_in_r²SCAN_eV": -1.26}], "in_r²SCAN": {"bader_charge_without_and_with_the_hole_e": [0.18, -1.2], "species'_gain_of_bader_electrons_with_the_hole": 0.12, "correction_for_the_hole's_images_already_included_eV": 2.85}}, {"line": "Hf 4f7/2", "atom": "Hf7", "which_is": "surface Hf bonded to 6 O, and to O of the species", "atoms_like_it_with_itself": 1, "bond_lengths_ang": {"O": [2.04, 2.06, 2.09, 2.18, 2.19, 2.26], "species O": [2.31]}, "height_over_the_clean_face's_outermost_heavy_atom_ang": -3.1, "binding_energy_eV": {"r²SCAN": 21.17, "HSE06": 21.18, "PBEsol": 20.78}, "shifts": [{"from": "the substrate's own line", "eV": {"r²SCAN": 0.65, "HSE06": 0.69, "PBEsol": 0.59}, "initial-state_part_in_r²SCAN_eV": 0.57, "final-state_part_in_r²SCAN_eV": 0.08}], "in_r²SCAN": {"bader_charge_without_and_with_the_hole_e": [2.68, 2.83], "correction_for_the_hole's_images_already_included_eV": 2.46}}, {"line": "O 1s", "atom": "O8", "which_is": "surface O bonded to 2 H and Hf", "atoms_like_it_with_itself": 1, "bond_lengths_ang": {"H": [0.99, 1.01], "Hf": [2.26]}, "hydrogen_bonds": ["accepted from O, 2.22 Å from the H", "donated to O, 1.68 Å from the H", "donated to O, 1.69 Å from the H"], "height_over_the_clean_face's_outermost_heavy_atom_ang": -1.5, "binding_energy_eV": {"r²SCAN": 537.67, "HSE06": 537.7, "PBEsol": 537.55}, "shifts": [{"from": "the substrate's own line", "eV": {"r²SCAN": 3.32, "HSE06": 3.35, "PBEsol": 3.04}, "initial-state_part_in_r²SCAN_eV": 1.78, "final-state_part_in_r²SCAN_eV": 1.54}], "in_r²SCAN": {"bader_charge_without_and_with_the_hole_e": [-1.36, -0.84], "correction_for_the_hole's_images_already_included_eV": 2.66}}], "agreement_of_the_functionals": {"shifts_whose_sign_they_agree_on": 10, "shifts_whose_sign_they_disagree_on": 0, "their_mean_span": "0.13 eV, or 6% of the shifts' mean size"}, "clean_face's_top_atoms'_binding_energies_in_r²SCAN_eV": ["O bonded to H and 2 Hf, 2.6 Å deep: 535.39", "O bonded to H and 2 Hf, 1.3 Å deep: 536.52", "Hf bonded to 6 O, 3.3 Å deep: 20.79", "O bonded to H and Hf, 1.5 Å deep: 535.20", "Hf bonded to 7 O, 3.3 Å deep: 20.74", "O bonded to 3 Hf, 3.4 Å deep: 534.43", "O bonded to 4 Hf, 3.5 Å deep: 533.94", "O bonded to 4 Hf, 3.2 Å deep: 534.44"], "structure": {"about": "In Å, with z along the outward normal. The atoms with lines are numbered, and the rest of the species and the slab's nearest atoms follow.", "cell_ang": [[11.045, 0.0, 0.0], [-0.301, 10.819, 0.0], [0.0, 0.0, 25.0]], "atoms": ["O1 0.00 0.00 0.00", "F2 4.03 2.64 1.55", "C3 1.09 -0.12 0.62", "O4 0.74 2.83 0.44", "C5 2.80 3.18 1.54", "C6 1.96 0.86 1.08", "Hf7 -0.54 0.92 -2.05", "O8 -1.64 2.08 -0.46", "C 1.72 2.25 0.93", "F 2.47 3.46 2.82", "F 2.87 4.34 0.88", "C 1.48 -1.59 0.86", "F 0.53 -2.21 1.58", "F 1.56 -2.25 -0.32", "F 2.65 -1.76 1.49", "H 2.87 0.55 1.56", "H -0.84 2.35 0.07", "H -2.16 1.44 0.12", "O 1.49 1.10 -1.94", "O -1.21 1.11 -3.99", "O -2.21 -0.28 -1.71", "O -0.12 3.00 -2.57", "O 0.25 -1.01 -2.71", "H -2.10 4.25 -0.43", "H -2.29 -0.74 -2.64", "H -5.10 1.33 0.56", "H 4.90 -1.98 0.28", "H -2.20 -0.22 1.31", "O -2.97 0.19 0.89", "H -1.88 -2.53 0.10", "H 5.46 5.18 -0.07", "O 3.78 -0.72 -1.66", "O -1.87 5.13 -0.76", "O 3.97 2.90 -1.61", "Hf 2.21 -0.60 -2.92", "O -5.20 0.79 -0.23", "O 2.95 -2.59 -3.29", "O 1.56 4.80 -2.11", "Hf -0.64 2.93 -4.71", "Hf 2.12 2.89 -2.72"]}, "run_times": ["the ground state of a slab in VASP, in PBEsol and then r²SCAN and then HSE06, with its answer to a field (120 atoms): 2,181 s on 16 vCPUs (AMD EPYC).", "a core hole of a slab in VASP, in PBEsol and then r²SCAN and then HSE06, 8 runs (120 atoms): 1,042 to 1,813 s each on 16 vCPUs (AMD EPYC, Intel Xeon)."]}